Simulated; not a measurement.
{"formula": "Li4Fe3GaO8", "space_group": "R-3m", "property": "band gap", "method": {"name": "HSE06, without phonons or spin–orbit coupling", "program": "dft", "known_error": "In our tests on 44 magnetic insulators of 3d metals, HSE06 missed the measured gap, mostly an edge of absorption, by 0.7 eV on average, and was usually too wide."}, "notes": ["Excitations within a partly filled d shell can absorb light far below this gap.", "The remaining notes are on the crystal's structure and ground state.", "r²SCAN+U can choose the wrong magnetic order, or give one to a crystal that really has none."], "values": {"band_gap_eV": 2.96, "gap_type": null, "least_direct_gap_eV": null, "sizes_of_the_largest_moments_within_atomic_spheres_μB": {"Fe": 4.04, "O": 0.33}}, "structure": {"cell": {"a": 5.891, "c": 14.477}, "sites": [["Li", "3a", 0, 0, 0], ["Li", "9e", 0.5, 0, 0], ["Fe", "9d", 0.5, 0, 0.5], ["Ga", "3b", 0, 0, 0.5], ["O", "6c", 0, 0, 0.2437], ["O", "18h", 0.1643, 0.8357, 0.576]], "relaxed_in": "r²SCAN+U (U = 2.5 eV on Fe)", "starting_structure": "a calculated one, made by putting other elements into a structure from the Materials Project or the Crystallography Open Database and relaxing it with the learned potential PET-OMat"}, "ground_state": {"method": "r²SCAN+U", "program": "dft", "energy_above_hull_meV_per_atom": 35, "band_gap_eV": 1.99, "magnetic_order": "antiferromagnetic"}, "notes_on_the_results": {"notes": ["Whether the gap is direct is left open, since the calculated cell, of 32 atoms, is nearly 8 copies of a smaller one, whose bands it folds together."]}, "run_times": {"this_property": ["HSE06 single point with band energies (32 atoms, 36 k-points, bands at 2 k-points, spin-polarised): 58 s on 16 vCPUs (AMD EPYC)."]}}